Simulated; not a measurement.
{"formula": "Ca2Pd2Pt4P", "space_group": "I4/mmm", "property": "relaxed structure and formation energy", "method": {"name": "r²SCAN", "program": "our DFT code", "known_error": "On alloys and other crystals with few anions or none in our tests, it missed measured formation enthalpies by 0.05 eV per atom and volumes by 1.5% on average. Its competing phases and elements may have used any of our builds. Put on one zero, their energies agreed within 0.13 meV per atom in nine of ten, but about one magnetic run in fifty ended in another state."}, "notes": ["A learned potential took the relaxation's first steps, and DFT finished it. No distortion of lower symmetry was looked for, except any that an order of spins or orbitals brings, so the crystal may be unstable against one.", "The values with spin–orbit coupling rest on a further run, with no atom moved. All the others leave it out. In our tests on six compounds, our DFT code and VASP differed by 0.01 eV per atom on average in the coupling's effect on the formation energy.", "The hull is built from a list of measured and predicted phases of these elements, in the same method. Most of those were relaxed by a learned potential and then loosely by DFT, which in a few left the potential's cell as it was.", "In our tests the cohesive energies of 22 transition metals missed by 0.4 eV per atom on average, and a compound carries its elements' errors in proportion.", "The states at the Fermi level are averaged over about 0.1 eV.", "Our list of phases has no other structure of this formula, so none was compared."], "caution": "Some of these results are doubtful; see the notes after them.", "structure": {"cell": {"a": 5.994, "c": 8.697}, "sites": [["Ca", "4d", 0, 0.5, 0.25], ["Pd", "4e", 0, 0, 0.2659], ["Pt", "8h", 0.2673, 0.2673, 0], ["P", "2a", 0, 0, 0]], "relaxed_in": "r²SCAN", "before_relaxation": {"source": "a calculated one from the Alexandria database", "space_group": "I4/mmm", "cell": {"a": 6.028, "c": 8.806}, "sites": [["Ca", "4d", 0, 0.5, 0.25], ["Pd", "4e", 0, 0, 0.2646], ["Pt", "8h", 0.2679, 0.2679, 0], ["P", "2a", 0, 0, 0]]}}, "values": {"formation_energy_eV_per_atom": -0.855, "energy_above_hull_meV_per_atom": 40, "cohesive_energy_eV_per_atom": 5.13, "band_gap_eV": 0.0, "states_at_fermi_level_per_eV_per_atom": 0.48, "unenhanced_sommerfeld_coefficient_mJ_per_K2_per_mol_of_atoms": 1.14, "density_g_per_cm3": 11.74, "volume_Å3_per_atom": 17.36, "magnetic_order": "none", "formation_energy_with_spin_orbit_eV_per_atom": -0.817, "band_gap_with_spin_orbit_eV": 0.0, "states_at_fermi_level_with_spin_orbit_per_eV_per_atom": 0.47, "dimensions_of_bonding": 3, "is_polar": false, "nearest_neighbours_Å": {"Pt–P": 2.27, "Pd–P": 2.31, "Ca–Pd": 3.0}, "neighbours": {"Ca": "4 Pd at 3.00 Å and 8 Pt at 3.04 Å [cuboctahedron]", "Pd": "1 P at 2.31 Å, 4 Pt at 2.83 Å and 4 Ca at 3.00 Å", "Pt": "1 P at 2.27 Å, 2 Pt at 2.79 Å, 2 Pd at 2.83 Å and 4 Ca at 3.04 Å", "P": "4 Pt at 2.27 Å and 2 Pd at 2.31 Å [PPt₄Pd₂ octahedron]"}, "lowest_mixture_of_other_formulas": [{"formula": "CaPt2", "space_group": "Fd-3m", "share_of_atoms": 0.455, "formation_energy_eV_per_atom": -1.024, "structure_is_from": "the Materials Project"}, {"formula": "Ca2Pd21P6", "space_group": "Fm-3m", "share_of_atoms": 0.248, "formation_energy_eV_per_atom": -0.634, "structure_is_from": "Alexandria"}, {"formula": "CaPt3P", "space_group": "P4/nmm", "share_of_atoms": 0.235, "formation_energy_eV_per_atom": -0.967, "structure_is_by_analogy": true}, {"formula": "Ca3Pd20P6", "space_group": "Fm-3m", "share_of_atoms": 0.062, "formation_energy_eV_per_atom": -0.703, "structure_is_from": "Alexandria"}], "energy_above_that_mixture_meV_per_atom": 40}, "notes_on_the_results": {"notes": ["In a separate calculation of its elastic constants at 0 K, a strain lowered the structure's energy, so it came out mechanically unstable. These values are for it undistorted.", "The formation energy is relative to fcc Ca, fcc Pd (ferromagnetic in r²SCAN, unlike the real metal; the moments lower that metal by about 10 meV per Pd atom), fcc Pt and black P (measured enthalpies usually start from red P or else from white P, which lies higher).", "No lower state came from starting with parallel spins."]}, "run_times": {"relaxation_and_ground_state": ["The learned potential PET-MAD, first guess at the structure, which DFT may not use (9 atoms): 10 s on 4 vCPUs (AMD EPYC).", "Our DFT code, r²SCAN single point, 5 runs (9 atoms): from 8 s (200 k-points, light settings) to 16 s (600 k-points) on 4 vCPUs (AMD EPYC), summing to 59 s.", "Our DFT code, r²SCAN relaxation (9 atoms, 6×6×6 k-mesh, 5 steps): 16 s on 4 vCPUs (AMD EPYC).", "Our DFT code, r²SCAN relaxation (9 atoms, 600 k-points, 4 steps): 10 s on 16 vCPUs (AMD EPYC).", "Our DFT code, r²SCAN single point with band energies (9 atoms, 7×7×7 k-mesh, bands at 145 k-points): 11 s on 16 vCPUs (AMD EPYC).", "Our DFT code, r²SCAN single point with density of states (9 atoms, 5×5×5 k-mesh, 10×10×10 k-mesh for the density of states): 19 s on 4 vCPUs (AMD EPYC).", "Our DFT code, r²SCAN+SOC single point with density of states (9 atoms, 5×5×5 k-mesh, 10×10×10 k-mesh for the density of states): 20 s on 16 vCPUs (AMD EPYC).", "Together these used 18 vCPU-minutes."]}}